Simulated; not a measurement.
{"formula": "Bi2Sb2Po3Se3", "space_group": "R3m", "property": "electric field gradients and quadrupole couplings", "method": {"name": "r²SCAN+rVV10", "program": "dft", "known_error": "In our tests on 74 crystals, 83 quadrupole couplings of various elements lay typically 10% from the measured ones, and within 25% four times in five, though small ones can be far off."}, "notes": ["The gradients are for atoms at rest. Vzz is the tensor's principal value of largest size. A coupling is the size of eQVzz/h, for the isotope's tabulated quadrupole moment Q (Stone, IAEA, INDC(NDS)-0833, 2021, and for Bi arXiv:2503.19488). A site's number counts its element's sites in the structure's order. The gradients are calculated with harder PAW data than usual, which can change the gradients at elements other than Bi by about a tenth.", "Spin–orbit coupling is left out, which can move the gradients at and beside Bi, Sb and Po. In our tests it moved some heavy elements' by next to nothing, and Bi's in Bi₂Se₃ by over half.", "The remaining notes are on the crystal's structure and ground state.", "Nearly all the compounds of Po from which the hull is built are copies of like elements' compounds, so a missing competing phase is likelier than usual.", "Without spin–orbit coupling, the gap in r²SCAN+rVV10 of a compound of Pb, Bi or Po can be far wider than the real one, as it is in PbTe and Bi₂Te₃.", "With spin–orbit coupling a gap in r²SCAN+rVV10 is usually too narrow, so it needn't be nearer the real one than the gap without."], "values": {"sites": {"Bi1": {"Vzz_1e21_V_per_m2": -0.19, "asymmetry": 0.0, "Vzz_axis": "along c", "isotope": "209Bi", "quadrupole_coupling_size_MHz": 1.94, "highest_NQR_line_MHz": 0.324}, "Bi2": {"Vzz_1e21_V_per_m2": 4.39, "asymmetry": 0.0, "Vzz_axis": "along c", "isotope": "209Bi", "quadrupole_coupling_size_MHz": 44.8, "highest_NQR_line_MHz": 7.47}, "Sb1": {"Vzz_1e21_V_per_m2": -0.68, "asymmetry": 0.0, "isotope": "121Sb", "quadrupole_coupling_size_MHz": 8.91, "highest_NQR_line_MHz": 2.67}, "Sb2": {"Vzz_1e21_V_per_m2": -0.56, "asymmetry": 0.0, "isotope": "121Sb", "quadrupole_coupling_size_MHz": 7.3, "highest_NQR_line_MHz": 2.19}, "Po1": {"Vzz_1e21_V_per_m2": 18.4, "asymmetry": 0.0}, "Po2": {"Vzz_1e21_V_per_m2": 4.3, "asymmetry": 0.0}, "Po3": {"Vzz_1e21_V_per_m2": 7.77, "asymmetry": 0.0}, "Se1": {"Vzz_1e21_V_per_m2": 2.97, "asymmetry": 0.0}, "Se2": {"Vzz_1e21_V_per_m2": -5.44, "asymmetry": 0.0}, "Se3": {"Vzz_1e21_V_per_m2": 3.14, "asymmetry": 0.0}}}, "structure": {"cell": {"a": 4.27, "c": 60.259}, "sites": [["Bi", "3a", 0, 0, 0], ["Bi", "3a", 0, 0, 0.4948], ["Sb", "3a", 0, 0, 0.1015], ["Sb", "3a", 0, 0, 0.6065], ["Po", "3a", 0, 0, 0.1931], ["Po", "3a", 0, 0, 0.4052], ["Po", "3a", 0, 0, 0.9099], ["Se", "3a", 0, 0, 0.3031], ["Se", "3a", 0, 0, 0.6918], ["Se", "3a", 0, 0, 0.7983]], "relaxed_in": "r²SCAN+rVV10", "starting_structure": "a guess, made by putting other elements into another crystal's structure, with its cell estimated from like compounds, by learned potentials and a fit to DFT's volumes"}, "ground_state": {"method": "r²SCAN+rVV10", "program": "dft", "energy_above_hull_meV_per_atom": 1, "magnetic_order": "none"}, "notes_on_the_results": {"notes": ["By Löwdin's projections, Bi1's p orbital along the axis of Vzz holds 0.78 electrons, and the two across it 0.78 each on average; Bi2's p orbital along the axis of Vzz holds 0.85 electrons, and the two across it 0.87 each on average. These counts move charge from anions to cations, so they compare only between sites with like neighbours, and to about 0.03 electron. In our tests an imbalance of under 0.2 electron followed the gradient poorly.", "The remaining notes are on the crystal's structure and ground state.", "Spin–orbit coupling takes the ground state's density of states at the Fermi level from 0.00 to 0.05 per eV per atom."]}, "run_times": {"this_property": ["r²SCAN+rVV10 single point with electric field gradients (10 atoms, 169 k-points, 800 eV cutoff): 92 s on 4 vCPUs (AMD EPYC).", "r²SCAN+rVV10 single point (10 atoms, 169 k-points): 86 s on 4 vCPUs (Intel Xeon).", "Together these used 12 vCPU-minutes."]}}